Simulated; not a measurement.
{"formula": "Pt3Zn", "space_group": "Pm-3m", "property": "pair of antisites", "of": {"defect": "Pt and Zn on each other's sites", "charge": 0}, "method": {"name": "r²SCAN supercell, relaxed in a fixed cell", "program": "dft", "known_error": "It wasn't checked against measurement; in our tests larger cells changed it by up to 0.52 eV, and may change it by more where the two atoms aren't neighbours or leave their sites."}, "notes": ["Two nearby atoms of unlike elements, from among Pt and Zn, were exchanged in a supercell of 48 atoms that repeats every 9.5 Å, and all atoms were relaxed in the fixed cell.", "The values leave out spin–orbit coupling."], "values": {"energy_to_exchange_two_nearby_atoms_eV": 0.56}, "structure": {"cell": {"a": 3.895}, "sites": [["Pt", "3c", 0, 0.5, 0.5], ["Zn", "1a", 0, 0, 0]], "relaxed_in": "r²SCAN", "starting_structure": "a measured one from the Crystallography Open Database"}, "ground_state": {"method": "r²SCAN", "program": "dft", "energy_above_hull_meV_per_atom": 0, "magnetic_order": "none"}, "notes_on_the_results": {"notes": ["The pair is Pt–Zn (2.75 Å), whose exchange takes 0.56 eV.", "The mean distance to the atoms that were nearest to each site goes from 2.75 to 2.74 Å with Zn on Pt's site (9 Pt and 3 Zn) and from 2.75 to 2.76 Å with Pt on Zn's site (1 Zn and 11 Pt).", "The final run's finer k-points raised the swap's energy by 0.14 eV, which is included. A learned potential (PET-OMat) gave DFT its first guess, and found no other low minimum by pushing the atoms around this pair, leaving aside any in which it goes back."]}, "run_times": {"this_property": ["The learned potential PET-OMat, relaxations of a supercell with an antisite pair (48 atoms, 1 defect position): 18 s on 16 vCPUs (AMD EPYC).", "r²SCAN relaxation in a fixed cell, 2 runs (48 atoms, 3×3×3 k-mesh, 4 steps): 56 to 70 s each on 16 vCPUs (AMD EPYC).", "r²SCAN single point, 3 runs (48 atoms): from 97 s (3×3×3 k-mesh, spin-polarised) to 3.9 min (6×6×6 k-mesh) on 16 vCPUs (AMD EPYC), summing to 7.3 min.", "r²SCAN single point, 2 runs (4 atoms): 4 s (324 k-points) and 22 s (2,592 k-points) on 4 vCPUs (Intel Xeon 6975P-C).", "Together these used 2.6 vCPU-hours.", "Its runs, timed or not, include those on the perfect crystal."]}}